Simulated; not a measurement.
{"conductor": "AuAl2 (fluorite)", "grain_boundary": "asymmetric 27.8° boundary (2 -8 7)/(-10 4 1) (Σ13)", "series": ["Asymmetric high-angle grain boundaries in AuAl2 (fluorite)", "The asymmetric 27.8° boundary (2 -8 7)/(-10 4 1) (Σ13) in cubic conductors"], "method_of_the_energies": "Plane-wave PAW DFT in our DFT code, at 0 K, without vibrations or spin–orbit coupling. The periodic cell has 315 atoms, and two boundaries about 15 Å apart, which an inversion makes alike. r²SCAN relaxed its atoms (to 0.015 eV/Å, on a coarser mesh, and without the program's test for saddles) and its third vector. The energies are single points on a mesh of 12 k-points in the whole zone, in a single layer along the normal, with a Gaussian smearing of 0.15 eV extrapolated to none, and with the search for lower electronic states on. Those in PBEsol and RPBE are on r²SCAN's structures, scaled evenly to each method's own bulk volume. The plane waves fade out smoothly around 450 eV in r²SCAN, 450 eV in PBEsol and 450 eV in RPBE. The boundary's energy is the excess over the perfect crystal, on the same k-points in the plane, so that much of their error cancels.", "method_of_the_resistance": "Landauer transmission at zero bias between two semi-infinite perfect crystals, from plane-wave PAW DFT in our DFT code, in r²SCAN, PBEsol, LAK (the meta-GGA of Lebeda, Aschebrock and Kümmel) and PBEsol+SOC (with spin–orbit coupling), all on one structure. The junction's potential comes from a slab of 483 atoms, with about 15 Å or more of each crystal, k-points that span 38 Å or more, a Gaussian smearing of 0.1 eV and no search for lower electronic states. Each crystal's potential comes from a bulk run of its own. The plane waves fade out smoothly around 420 eV in r²SCAN, 330 eV in PBEsol, 570 eV in LAK and 330 eV in PBEsol+SOC. The conductance per area, G, is averaged over the electrons' energies at 300 K, with the atoms at rest, and is summed over 32 inequivalent k-points in r²SCAN, on a fixed mesh of 10×6. With G₁ and G₂ the perfect crystals' ballistic conductances, the specific resistance is 1/G − (1/G₁ + 1/G₂)/2, a formula that takes the arriving electrons' directions to be randomised. 1 fΩ m² is 10⁻¹⁵ Ω m². The junction is one boundary of the periodic cell, cut midway to the next on each side, and not relaxed again. The program's second, refined self-consistent run was left out.", "structure_found_by": "Learned potentials only proposed the structures. 4 independent searches, and one more from their best, made 11,644 trials on the learned NEP89 and PET-MAD-XS, many with annealing, that varied the grains' slide and the boundary's number of atoms, and exchanged unlike atoms, at the crystal's own composition. The learned PET-MAD ranked the best, and another learned potential annealed the lowest again. r²SCAN relaxed 22 candidates, and this is the lowest that ended soundly, as the relaxation's mesh ranked them. No larger repeat was tried, and the search kept the boundary to a layer about 10 Å thick.", "tests": "These tests began from our usual meshes, which have a single layer of k-points along the normal. We tested one randomly drawn high-angle boundary in each of nine conductors, in r²SCAN. Grains about 1.7 times as thick changed the energy by at most 3%. Outside MoSi2, they changed the resistance by 4% in Cu and by under 2% in the rest. In six, 18 Å of each crystal in place of 11, and a finer sum over k-points, each changed the resistance by under 1%. MoSi2's changed by 7% with a longer slab and by 2% with a finer sum. Searches twice as long, from other seeds, changed the energy by at most 1.9% for eight boundaries in elemental metals and eight in compounds, but two of their resistances by 5 and 9%. For one boundary each in CoAl, RhAl, IrAl, NiSi and NiSi2, 22 Å of each crystal in place of 15 changed the resistance by at most 0.4%, though a crystal's potential had strayed by up to 0.5 eV. On 15 ordered grain boundaries in 11 conductors, 25 Å of each crystal in the slab changed the resistance by at most 0.5%. As a second code, SIESTA with TBtrans repeated 21 of our smaller general boundaries and faults in PBEsol, on the same structures and by the same formula. Of those, 9 had guests, and all were drawn at random. Our DFT code's whole resistance differed from SIESTA's by a median 0.9%, and by at most 19%.", "lab_check": "We found no usable measurement of the resistance of a boundary or fault in such a compound. On elemental metals' clean boundaries this method missed its lab check, as in earlier studies, since real polycrystals resisted up to several times as much. These energies haven't been compared with measurements.", "geometry": {"chosen": "At random, from the boundaries with unlike planes on the two sides that fit a small periodic cell, are turned by over 15° and lie over 10° from a symmetric one, leaving out those near Σ3 to Σ11. It stands for a general boundary, but isn't a draw from a real film's.", "lower grain": {"plane": "(2 -8 7)", "along_x": "[3 -1 -2]"}, "upper grain": {"plane": "(-10 4 1)", "along_x": "[-1 -3 2]"}, "disorientation_deg": 27.8, "that_smallest_equivalent_rotation's_axis_from_the_boundary's_normal_deg": 46, "sigma": 13, "largest_strain_of_either_grain_in_the_plane_percent": 0.0, "r²SCAN_lattice_constants_A": [6.012, 6.012, 6.012]}, "doubts": ["Some of these results are doubtful; see the notes after them."], "energy_J_m2": {"r²SCAN": 0.99, "PBEsol": 0.9, "RPBE": 0.78}, "resistance": {"r²SCAN": {"specific_resistance_fOhm_m2": 1.02, "conductance_per_fOhm_m2": 0.4189, "perfect_crystal's_ballistic_conductance_per_fOhm_m2": {"lower grain": 0.726, "upper grain": 0.742}, "percent_of_channels_reflected": {"lower grain": 42.3, "upper grain": 43.6}, "percent_that_must_reflect_for_want_of_a_channel_at_the_same_wavevector_of_this_cell": {"lower grain": 5.0, "upper grain": 7.0}, "change_in_the_resistance_on_every_other_k_point_percent": 2.9}, "PBEsol": {"specific_resistance_fOhm_m2": 0.973, "conductance_per_fOhm_m2": 0.4305, "perfect_crystal's_ballistic_conductance_per_fOhm_m2": {"lower grain": 0.73, "upper grain": 0.752}, "percent_of_channels_reflected": {"lower grain": 41.0, "upper grain": 42.7}, "percent_that_must_reflect_for_want_of_a_channel_at_the_same_wavevector_of_this_cell": {"lower grain": 4.0, "upper grain": 7.0}, "change_in_the_resistance_on_every_other_k_point_percent": 1.6}, "LAK": {"specific_resistance_fOhm_m2": 1.03, "conductance_per_fOhm_m2": 0.4181, "perfect_crystal's_ballistic_conductance_per_fOhm_m2": {"lower grain": 0.725, "upper grain": 0.742}, "percent_of_channels_reflected": {"lower grain": 42.4, "upper grain": 43.6}, "percent_that_must_reflect_for_want_of_a_channel_at_the_same_wavevector_of_this_cell": {"lower grain": 5.0, "upper grain": 7.0}, "change_in_the_resistance_on_every_other_k_point_percent": 3.2}, "PBEsol+SOC": {"specific_resistance_fOhm_m2": 1.16, "conductance_per_fOhm_m2": 0.3755, "perfect_crystal's_ballistic_conductance_per_fOhm_m2": {"lower grain": 0.671, "upper grain": 0.663}, "percent_of_channels_reflected": {"lower grain": 44.0, "upper grain": 43.4}, "percent_that_must_reflect_for_want_of_a_channel_at_the_same_wavevector_of_this_cell": {"lower grain": 6.0, "upper grain": 5.0}, "change_in_the_resistance_on_every_other_k_point_percent": 0.1}}, "its_range_across_methods_as_percent_of_their_mean": 18.3, "resistivity_that_one_such_boundary_across_a_line_every_10_nm_would_add_uOhm_cm": {"r²SCAN": 10.2, "PBEsol": 9.73, "LAK": 10.3, "PBEsol+SOC": 11.6}, "resistance_over_that_of_a_wall_that_scatters_every_electron_at_random": {"r²SCAN": 0.75, "PBEsol": 0.72, "LAK": 0.75, "PBEsol+SOC": 0.78}, "copper_by_the_same_methods": {"of": "the same boundary", "specific_resistance_fOhm_m2": {"r²SCAN": 0.178, "PBEsol": 0.178, "LAK": 0.182}, "this_one's_over_that": {"r²SCAN": 5.7, "PBEsol": 5.5, "LAK": 5.7}}, "another_form_of_this_boundary": {"about": "In r²SCAN, the highest form on which one of the searches ended, as the relaxation's mesh ranked them.", "energy_J_m2": 1.01, "specific_resistance_fOhm_m2": 1.03}, "the_boundary": {"about": "In r²SCAN, against the perfect crystal with as many atoms. An atom is disturbed if its dozen or so nearest neighbours lie, as a root mean square, over 0.26 Å from their places on either side, where one of the wrong element counts as missing.", "repeat's_area_A2": 195.5, "excess_volume_A3_per_A2": 0.1, "disturbed_atoms_per_nm2": 44.0, "thickness_of_their_layer_A": 10.6, "change_in_pairs_within_2.8_A_per_nm2": {"Al–Al": 9.7, "Al–Au": -8.7, "Au–Au": 0.0}, "shortest_distances_A": {"Al–Al": {"here": 2.57, "in_the_bulk": 3.01}, "Al–Au": {"here": 2.49, "in_the_bulk": 2.6}, "Au–Au": {"here": 2.96, "in_the_bulk": 4.25}}, "roomiest_hole's_distance_to_its_atoms_A": {"here": 2.63, "in_the_bulk": 2.6}}, "structure": {"repeat_in_the_plane_A": [[11.2476, 0.0, 0.0], [-4.8204, 17.3802, 0.0]], "lower_crystal": {"fills_the_heights_below_A": -0.07, "vectors_A": [[11.2476, 0.0, 0.0], [-4.8204, 17.3802, 0.0], [2.4102, -3.4909, 0.2779]], "atoms_A": [["Al", 5.624, 2.6, 0.139], ["Al", 5.624, 7.799, 0.417], ["Au", 5.624, 0.0, 0.0]]}, "atoms_between_A": [["Au", 5.624, 0.0, 0.0], ["Al", 5.597, 2.595, 0.103], ["Al", 3.229, 11.267, 0.158], ["Au", 3.241, 13.88, 0.308], ["Al", 3.223, 16.494, 0.396], ["Al", 5.637, 7.814, 0.41], ["Au", 5.642, 10.406, 0.576], ["Al", 8.016, 4.323, 0.664], ["Al", 5.642, 12.995, 0.777], ["Au", 8.039, 6.921, 0.889], ["Al", 10.463, 0.815, 0.926], ["Al", 8.059, 9.516, 0.977], ["Au", -0.803, 3.431, 1.02], ["Al", -0.805, 6.025, 1.252], ["Al", -3.199, 14.7, 1.305], ["Au", -3.21, 17.296, 1.436], ["Al", 1.576, 2.516, 1.468], ["Al", -0.8, 11.187, 1.516], ["Au", -0.789, 13.805, 1.66], ["Al", 1.583, 7.726, 1.818], ["Al", -0.793, 16.43, 1.821], ["Au", 1.594, 10.303, 1.959], ["Al", 3.996, 4.25, 2.03], ["Al", 1.608, 12.912, 2.071], ["Au", 4.025, 6.85, 2.198], ["Al", 6.445, 0.725, 2.368], ["Al", 4.021, 9.441, 2.379], ["Au", 6.371, 3.34, 2.449], ["Al", 4.081, 14.65, 2.625], ["Al", 6.402, 5.934, 2.635], ["Al", 8.778, 2.413, 2.692], ["Au", 4.071, 17.22, 2.743], ["Al", 6.48, 11.142, 2.94], ["Au", 6.463, 13.758, 3.162], ["Al", 8.825, 7.646, 3.27], ["Al", 6.482, 16.359, 3.286], ["Au", -2.372, 10.239, 3.343], ["Al", -0.045, 4.139, 3.388], ["Al", -2.389, 12.845, 3.454], ["Au", -0.018, 6.76, 3.682], ["Au", 2.378, 3.241, 3.793], ["Al", 2.408, 0.651, 3.795], ["Al", 2.36, 5.844, 3.863], ["Al", 0.073, 9.376, 3.912], ["Al", 0.012, 14.63, 3.936], ["Au", 0.02, 17.195, 4.215], ["Al", 2.482, 11.106, 4.251], ["Al", 4.785, 2.357, 4.271], ["Au", 2.463, 13.725, 4.352], ["Al", 2.436, 16.303, 4.554], ["Al", 4.845, 7.627, 4.557], ["Au", 4.874, 10.207, 4.753], ["Al", 7.131, 3.981, 4.818], ["Al", 4.861, 12.79, 4.93], ["Au", 9.524, 3.033, 5.013], ["Au", 7.177, 6.579, 5.056], ["Al", 9.722, 0.448, 5.142], ["Al", 7.319, 9.206, 5.178], ["Al", 9.564, 5.778, 5.376], ["Al", 7.129, 14.578, 5.574], ["Al", 0.716, 2.357, 5.599], ["Al", -1.533, 11.081, 5.634], ["Au", -1.691, 13.707, 5.762], ["Au", -3.909, 17.172, 5.793], ["Al", 0.723, 13.022, 6.016], ["Al", 3.108, 4.043, 6.036], ["Al", -1.549, 16.242, 6.041], ["Au", 3.052, 6.661, 6.148], ["Au", 0.899, 10.517, 6.193], ["Al", 5.317, 5.611, 6.559], ["Al", 7.817, 1.88, 6.611], ["Au", 5.482, 2.973, 6.716], ["Al", 3.301, 14.211, 6.728], ["Al", 0.557, 6.198, 6.869], ["Al", 5.482, 0.235, 6.906], ["Au", 3.293, 16.771, 6.943], ["Al", 5.921, 10.789, 7.037], ["Al", 10.113, 4.021, 7.245], ["Al", 3.217, 11.106, 7.255], ["Al", 1.907, 8.563, 7.365], ["Au", 5.656, 13.45, 7.437], ["Au", 8.308, 9.995, 7.456], ["Al", -3.182, 12.79, 7.584], ["Al", 5.853, 16.175, 7.701], ["Al", 7.643, 5.309, 7.782], ["Au", 1.305, 3.712, 7.788], ["Au", 0.005, 14.964, 7.898], ["Al", 1.811, 1.074, 8.001], ["Al", -2.11, 7.609, 8.043], ["Au", 4.298, 8.967, 8.261], ["Al", -0.496, 9.981, 8.319], ["Al", 1.039, 12.626, 8.604], ["Al", 3.743, 4.015, 8.653], ["Au", 8.382, 2.998, 8.78], ["Al", 2.392, 15.312, 8.923], ["Al", 5.147, 6.598, 8.997], ["Au", 4.284, 1.518, 9.063], ["Au", 0.255, 7.62, 9.08], ["Al", 8.923, 0.5, 9.159], ["Al", 6.695, 8.994, 9.217], ["Au", 3.465, 12.866, 9.334], ["Al", -0.393, 2.765, 9.554], ["Al", -1.531, 13.867, 9.646], ["Al", -2.801, 11.323, 9.659], ["Al", 1.141, 5.307, 9.815], ["Au", 0.175, 0.267, 9.878], ["Al", 0.146, 16.588, 9.902], ["Au", 7.554, 6.697, 9.973], ["Al", 2.696, 7.877, 10.036], ["Al", 6.009, 12.987, 10.143], ["Al", 6.628, 1.821, 10.272], ["Al", 4.304, 10.543, 10.292], ["Au", -0.416, 11.598, 10.418], ["Al", -3.811, 15.388, 10.668], ["Au", 3.57, 5.527, 10.717], ["Al", 8.313, 4.396, 10.842], ["Al", 2.615, 0.588, 10.878], ["Al", -1.281, 6.739, 10.927], ["Au", 2.571, 16.783, 10.953], ["Al", 0.298, 9.226, 11.136], ["Au", 6.681, 10.616, 11.27], ["Al", 1.973, 11.843, 11.301], ["Al", 4.288, 3.081, 11.305], ["Al", 3.455, 14.36, 11.52], ["Au", -0.475, 4.342, 11.627], ["Au", -1.429, 15.556, 11.657], ["Al", 5.921, 5.704, 11.758], ["Al", 5.024, 16.849, 11.835], ["Al", 7.529, 8.256, 12.029], ["Au", 2.712, 9.473, 12.062], ["Al", 0.279, 1.894, 12.131], ["Al", -2.087, 10.666, 12.261], ["Au", 6.642, 3.295, 12.434], ["Al", -0.528, 13.227, 12.437], ["Au", 5.858, 14.439, 12.457], ["Al", 1.961, 4.544, 12.508], ["Al", 0.994, 15.742, 12.707], ["Al", 3.541, 7.105, 12.792], ["Au", -1.302, 8.321, 12.993], ["Al", 7.449, 0.913, 13.035], ["Au", 2.683, 2.103, 13.061], ["Al", 5.101, 9.614, 13.066], ["Al", 6.692, 12.134, 13.332], ["Au", 1.884, 13.385, 13.378], ["Al", 9.09, 3.42, 13.393], ["Al", -2.988, 14.594, 13.509], ["Al", -0.477, 5.956, 13.662], ["Al", -1.388, 17.113, 13.764], ["Au", 5.935, 7.273, 13.809], ["Al", 1.129, 8.49, 13.908], ["Au", 9.899, 1.009, 13.933], ["Al", 2.669, 11.009, 14.169], ["Al", 5.041, 2.321, 14.195], ["Au", -2.124, 12.257, 14.254], ["Al", 4.282, 13.506, 14.328], ["Al", 6.699, 4.874, 14.5], ["Al", 5.877, 16.01, 14.576], ["Au", 1.963, 6.12, 14.585], ["Al", 8.33, 7.4, 14.815]], "upper_crystal": {"fills_the_heights_above_A": 14.765, "vectors_A": [[-11.2476, 0.0, 0.0], [4.8204, -17.3802, 0.0], [4.017, -6.1648, 0.2779]], "atoms_A": [["Al", 0.274, 19.689, 14.139], ["Al", -1.332, 24.443, 12.75], ["Au", 1.078, 17.313, 14.834]]}}, "notes_on_the_results": {"doubts": ["The disturbed atoms spread over 11 Å, which leaves on average only 4 Å of undisturbed crystal between one boundary and the next, so thicker grains may give other values.", "In PBEsol and PBEsol+SOC: a crystal's potential in the slab strays from its bulk's by over 0.15 eV somewhere, so the slab may be too short."]}, "run_times": ["r²SCAN relaxation of the bulk, in our DFT code (3 atoms): 7 s on 16 vCPUs (Intel Xeon).", "search for the boundary's low forms, on the learned potentials NEP89, PET-MAD-XS and PET-MAD, 5 runs: 7,954 to 8,001 s each on 32 vCPUs (AMD EPYC, Intel Xeon).", "anneals by molecular dynamics, and relaxations with a learned potential, and not DFT, 3 runs (315 to 336 atoms): 581 to 882 s each on one shared H100.", "r²SCAN relaxation of a form of the boundary, in our DFT code, 22 runs (315 to 342 atoms): 11 to 23 s each on one H100.", "r²SCAN single points of the grains' perfect crystals, in our DFT code, 2 runs (3 atoms): 7 to 12 s each on one H100.", "r²SCAN single point of the bicrystal, in our DFT code, 2 runs (315 to 336 atoms): 65 to 66 s each on one H100.", "PBEsol relaxation of the bulk, in our DFT code (3 atoms): 28 s on 16 vCPUs (Intel Xeon).", "PBEsol single point of the bicrystal, in our DFT code (315 atoms): 30 s on one H100.", "PBEsol single points of the grains' perfect crystals, in our DFT code (3 atoms): 20 s on one H100.", "RPBE relaxation of the bulk, in our DFT code (3 atoms): 19 s on 16 vCPUs (Intel Xeon).", "RPBE single point of the bicrystal, in our DFT code (315 atoms): 28 s on one H100.", "RPBE single points of the grains' perfect crystals, in our DFT code (3 atoms): 15 s on one H100.", "r²SCAN transmission in our DFT code, 2 runs (483 to 493 atoms): 555 to 559 s each on one H100.", "PBEsol transmission in our DFT code (483 atoms): 284 s on one H100.", "LAK transmission in our DFT code (483 atoms): 1,081 s on one H100.", "PBEsol+SOC transmission in our DFT code (483 atoms): 3,372 s on one H100."]}